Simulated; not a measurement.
{"property": "formation energy and charge levels of a defect in a 2D semiconductor or insulator", "host": "monolayer InSe (GaSe type)", "formula": "InSe", "defect": "S on a site of Se", "symbol": "S_Se", "series": ["Atoms on a site of Se, in monolayer InSe, with what is put in changing", "Monolayers with S on the site of an anion, with the host changing"], "method": "Plane-wave PAW DFT in our DFT code, on a free-standing monolayer that repeats only in its plane, with no symmetry and no vibrations. r²SCAN+rVV10 made 66 rough relaxations in a cell of 36 sites at one k-point, from different sites, remade bonds, random moves and net spins, and from the lowest neutral shapes among 120 relaxations in the learned potential PET-MAD and in another. r²SCAN+rVV10 relaxed the lowest few at each charge in the main cell of 144 sites at Γ, and HSE06, which has no dispersion here, relaxed the lowest few of those, and each charge's shape at the next. r²SCAN+rVV10 also tried HSE06's lowest. rev-vdW-DF2 relaxed only r²SCAN+rVV10's lowest, or failing that HSE06's. Each of these three functionals has its own lattice, which is held. Forces were brought under 0.025 eV/Å. The charges from −2 to +2 were tried. The screened hybrid is a single point on HSE06's structure. It is r²SCAN with a share of exact exchange that follows the sheet's calculated screening, from 14% at short range to 100% at long range. Spin–orbit coupling is only in the values that name it, which are single points with any moment along the normal. Each listed charge's lowest state in the main cell was tested by our DFT code's search for lower electronic states. A charged cell is corrected to a lone defect by our own form of the dielectric-slab correction (after Komsa and others, Phys. Rev. X 4, 031044), with r²SCAN+rVV10's static polarisabilities and the far atoms' potentials.", "lab_check_and_known_error": "This kind missed its lab check for levels, sites and ionisation energies, and passed it for the type of doping. The levels were measured by tunnelling in Mo and W dichalcogenides on substrates, while these sheets are free, and are themselves uncertain by 0.1 to 0.35 eV. With spin–orbit shifts added, HSE06's one-electron levels missed 21 measured depths by 0.30 eV on average (14% of the gap, against a mark of 10%), mostly by being shallower, and ordered 87% of clearly different pairs rightly. Its charge transition levels missed 12 by 0.29 eV (15%), the screened hybrid's by 0.27 (14%), and both ordered only 55% rightly. HSE06 had the measured type of doping in 24 of 26 cases, and the site, shape or spin in 10 of 14, some of them measured on thicker crystals, and two hosts' ionisation energies missed by 3% on average. Before doubtful measurements were set aside those were 25 of 29, 10 of 15 and, for three hosts, 6%. No formation energy was checked against a measurement. In r²SCAN+rVV10, and mostly in Mo and W dichalcogenides, a cell about twice as large moved formation energies and levels by 0.02 eV on average (under 1% of the mean energy or gap), though a shallow carrier's can move by 0.2. In that functional VASP repeated 49 formation energies to 0.02 eV on average (0.7% of their mean size), and 99 levels to under 0.01 eV (0.3% of the gap). In 59 cases from across this kind, a search with three times the starts found an HSE06 state that was over 0.1 eV lower (4% of a typical gap) at 10 of 195 charges, by up to 0.85 eV, though at none in a Mo or W dichalcogenide.", "definitions": "A defect counts as named while its guests stay near their sites and no other atom leaves its own by most of a bond. Other defects of the same atoms, such as swaps, weren't searched in full. Charge transition levels are thermodynamic, between the lowest shapes and spins found at each charge, and include the weakly screened energy of charging a sheet in vacuum. Of the band gaps, only the screened hybrid's and G₀W₀'s have that energy too, so a level just beyond another method's edge (a negative depth) can be inside a free sheet's gap. The screened hybrid's depths can be a few tenths of an eV too large, as its gap is mostly wider than G₀W₀'s and lacks spin–orbit coupling. A substrate or a dielectric would narrow the gap, and make donors and acceptors shallower. A carrier spreads over the cell if its mean weight on the outer half of the atoms is over 60% of that on all. A charge that is only such a carrier isn't counted, and a method that doesn't hold a charge has no value for its levels. A defect that is positive at mid-gap acts as a donor, and one that is negative as an acceptor, while a neutral one may still be a deep trap. There two charges are given where a level lies within 0.1 eV, and a neutral defect's spread carrier counts as given up. The screening length is 2π times the in-plane polarisability. One-electron levels are Kohn–Sham eigenvalues above that method's valence band, aligned by the far atoms with no charge correction. They're among the ten bands on either side of the last filled one, less those that spread over the cell. Without spin or spin–orbit coupling each holds two electrons. HSE06's solid reservoirs have r²SCAN+rVV10's cells, which are scaled to its own minimum unless they hold layers, chains or molecules. In a limit that is rich in one of the host's elements, the monolayer sets the other's, and no further compound is considered. A method in which the monolayer is unstable against its elements has no such limits. Heights count from the bent sheet, and nearest atoms are in Å from the defect's middle, with z along the normal. Moments are Hirshfeld's. A small v is a vacancy.", "notes": ["At the charge -1, r²SCAN+rVV10 didn't hold a further electron at the defect.", "At the charge -2, r²SCAN+rVV10 didn't hold a further electron at the defect.", "In the screened hybrid the charge +1 isn't listed as stable, since it's the lowest only at Fermi levels where the perfect sheet itself traps carriers, or within 0.05 eV of those."], "host_values": {"lattice_constants_Å": {"HSE06": [4.039], "r²SCAN+rVV10": [4.007], "rev-vdW-DF2": [4.049]}, "bonds_in_HSE06_Å": {"In–Se": [2.65], "In–In": [2.8]}, "band_gap_eV": {"HSE06": 2.27, "screened hybrid": 3.18, "r²SCAN+rVV10": 2.07, "rev-vdW-DF2": 1.46, "r²SCAN+rVV10 with spin–orbit coupling": 2.05, "G₀W₀ from r²SCAN, on HSE06's structure": 3.02}, "valence_band_from_the_vacuum_eV": {"HSE06": -6.43, "screened hybrid": -6.95, "r²SCAN+rVV10": -6.27, "rev-vdW-DF2": -6.16, "r²SCAN+rVV10 with spin–orbit coupling": -6.24}, "static_screening_length_in_r²SCAN+rVV10_Å": 40.1, "carriers_trapped_by_the_perfect_sheet": {"about": "In the same cells and methods, the sheet with no defect was searched for a pair of holes or of electrons that traps itself, from joined atoms and broken bonds, and in HSE06 for a single carrier, from a few distortions. A positive depth means that they are lower trapped than in the band, and a negative one that the state is metastable. No barrier to trapping was calculated, and none of this was checked against a measurement.", "states": [{"carriers": "a hole", "structure_in_HSE06": "No bond is made or broken. The largest moment is 0.09 μB, on Se.", "transition": "(+1/0)", "above_the_valence_band_eV": {"HSE06": -0.24, "screened hybrid": 0.2}}, {"carriers": "two holes", "structure_in_HSE06": "One In lies 1.09 Å outwards from a site of In, with 3 Se at 2.52 Å. One In lies 1.09 Å outwards from a site of In, with 3 Se at 2.52 Å. Those two sites are 2.80 Å apart, one above the other.", "transition": "(+2/0)", "above_the_valence_band_eV": {"HSE06": -0.41, "screened hybrid": -0.05, "r²SCAN+rVV10": -0.74}}]}, "formation_energy_eV_per_formula_unit": {"HSE06": -1.29, "r²SCAN+rVV10": -1.2, "rev-vdW-DF2": -0.89}}, "formation_energy_when_neutral_eV": {"from α-S and solid Se (P3_121)": {"HSE06": 0.0, "r²SCAN+rVV10": -0.07, "rev-vdW-DF2": -0.1}, "on the two limits": "They are lower bounds, since a guest's own compounds with the host's elements may form first, which can raise them by several eV.", "In-rich, with S from α-S": {"HSE06": -1.29, "r²SCAN+rVV10": -1.27, "rev-vdW-DF2": -0.99}, "Se-rich, with S from α-S": {"HSE06": 0.0, "r²SCAN+rVV10": -0.07, "rev-vdW-DF2": -0.1}}, "charge_with_the_Fermi_level_at_mid_gap": {"HSE06": "0", "screened hybrid": "0", "r²SCAN+rVV10": "0", "rev-vdW-DF2": "0"}, "charges_stable_within_the_gap": {"HSE06": [0], "screened hybrid": [0]}, "charge_transition_levels": [{"transition": "(+2/+1)", "caution": "Some of these results are doubtful; see the notes after them.", "from_the_vacuum_eV": {"HSE06": -7.06, "screened hybrid": -7.28}, "above_the_valence_band_eV": {"HSE06": -0.63, "screened hybrid": -0.33}, "below_the_conduction_band_eV": {"HSE06": 2.9, "screened hybrid": 3.51}, "notes_on_the_results": {"caution": ["In HSE06 and the screened hybrid the perfect sheet's own level for trapped holes is deeper than this one or within 0.2 eV of it, so in this step the defect holds them little better, if at all. At the charge +2 the carrier is lower when spread over the cell in r²SCAN+rVV10, where a higher state that holds it is counted."]}}, {"transition": "(+1/0)", "from_the_vacuum_eV": {"HSE06": -6.68, "screened hybrid": -6.75}, "above_the_valence_band_eV": {"HSE06": -0.24, "screened hybrid": 0.2}, "below_the_conduction_band_eV": {"HSE06": 2.51, "screened hybrid": 2.98}, "notes_on_the_results": {"caution": ["In HSE06 and the screened hybrid the perfect sheet's own level for trapped holes is deeper than this one or within 0.2 eV of it, so in this step the defect holds them little better, if at all."]}}], "agreement_of_the_methods": "HSE06, r²SCAN+rVV10 and rev-vdW-DF2 all put the formation energy from the elements within 0.15 eV of zero. HSE06, screened hybrid, r²SCAN+rVV10 and rev-vdW-DF2 agree on its charge at mid-gap. From the vacuum, the 2 functionals' (+2/+1) levels span 0.22 eV, or 10% of HSE06's gap. From the vacuum, the 2 functionals' (+1/0) levels span 0.07 eV, or 3% of HSE06's gap.", "states": [{"charge": 2, "method": "HSE06", "net_spin_μB": 0, "structure": "One S lies 1.82 Å inwards and 0.74 Å sideways from a site of Se, with 2 In at 2.43 and 2.63 Å. From it, that site's other neighbours are 2 In at 3.00 Å. Of the host's atoms, these have drawn apart: In–In from 2.80 to 3.88 Å. The sheet bends by 0.3 Å across the cell.", "Bader_charges_e": ["S -1.01"], "one_electron_levels_in_the_gap_eV": {"HSE06": ["1.94: empty, 51% on In, 41% on Se, 8% on S"], "r²SCAN+rVV10 with spin–orbit coupling": ["1.51 (×2): empty", "1.90 (×2): empty", "2.01 (×2): empty"]}, "charge_correction_eV": 2.74, "nearest_atoms": ["S -0.32 0.18 0.75", "In -1.98 1.15 2.24", "In -1.38 0.79 -1.57", "In 2.51 1.17 0.90", "In 0.25 -2.76 0.90", "Se 4.19 -0.17 2.41", "Se 2.24 -3.55 2.41", "Se 0.47 -0.27 -3.03", "Se 2.34 3.19 2.54", "Se -1.59 -3.62 2.54", "In 2.50 1.00 -1.88", "In 0.39 -2.67 -1.88"]}, {"charge": 1, "method": "HSE06", "net_spin_μB": 1, "structure": "One S lies 0.16 Å inwards from a site of Se, with 3 In at 2.52 and 2.54 (×2) Å.", "largest_moments_μB": ["In 0.10", "In 0.10", "Se 0.10", "Se 0.09", "Se 0.09", "Se 0.09", "Se 0.09"], "Bader_charges_e": ["S -0.92"], "one_electron_levels_in_the_gap_eV": {"HSE06": ["0.28: down, empty, 64% on Se, 36% on In"]}, "charge_correction_eV": 0.68, "nearest_atoms": ["S 0.00 0.00 2.46", "In -1.99 1.08 1.36", "In 1.98 1.15 1.37", "In -0.01 -2.30 1.37", "Se -1.99 3.47 2.53", "Se 1.99 -3.46 2.64", "Se 4.00 0.01 2.64", "Se -4.02 -0.01 2.64", "Se 2.01 3.48 2.65", "Se -2.01 -3.46 2.64"]}, {"charge": 0, "method": "HSE06", "net_spin_μB": 0, "structure": "One S lies 0.17 Å inwards from a site of Se, with 3 In at 2.54 Å.", "Bader_charges_e": ["S -0.93"], "one_electron_levels_in_the_gap_eV": {"HSE06": [], "r²SCAN+rVV10 with spin–orbit coupling": []}, "nearest_atoms": ["S 0.00 0.00 2.46", "In 0.00 -2.29 1.37", "In -1.99 1.14 1.37", "In 1.98 1.14 1.36", "Se -2.00 -3.47 2.64", "Se -2.00 3.47 2.64", "Se 2.00 -3.47 2.63", "Se 4.01 0.00 2.63", "Se 2.00 3.47 2.63", "Se -4.01 0.00 2.64"]}], "run_times": ["r²SCAN+rVV10 single point in our DFT code (36 atoms): 12 s on 4 vCPUs (AMD EPYC).", "r²SCAN+rVV10 rough relaxations of the search, up to eight in turn, in our DFT code, 17 runs (36 atoms): 33 to 2,389 s each on 4 vCPUs (AMD EPYC, Intel Xeon).", "relaxations with a learned potential, and not DFT (36 atoms): 4 s on one shared H100.", "relaxations with the learned potential PET-MAD, and not DFT (36 atoms): 96 s on 16 vCPUs (AMD EPYC).", "r²SCAN+rVV10 single point in our DFT code, 4 runs (144 atoms): 79 to 158 s each on 16 vCPUs (AMD EPYC, Intel Xeon).", "r²SCAN+rVV10 relaxation in our DFT code, 11 runs (144 atoms): 134 to 327 s each on 16 vCPUs (AMD EPYC).", "HSE06 single point in our DFT code (144 atoms): 15 s on one H200.", "HSE06 relaxation in our DFT code, 3 runs (144 atoms): 479 to 1,848 s each on 16 vCPUs (AMD EPYC, Intel Xeon).", "HSE06 relaxation in our DFT code (144 atoms): 16 s on one H200.", "HSE06 relaxation in our DFT code (144 atoms): 42 s on one H100.", "HSE06 search for a lower electronic state in our DFT code (144 atoms): 2,257 s on 32 vCPUs (Intel Xeon).", "r²SCAN+rVV10 search for a lower electronic state in our DFT code, 2 runs (144 atoms): 249 to 288 s each on 16 vCPUs (AMD EPYC).", "screened hybrid single point in our DFT code (144 atoms): 53 s on one H200.", "screened hybrid single point with a search for a lower electronic state in our DFT code (144 atoms): 7,810 s on 32 vCPUs (Intel Xeon).", "rev-vdW-DF2 single point in our DFT code (144 atoms): 48 s on 16 vCPUs (AMD EPYC).", "rev-vdW-DF2 relaxation with a search for a lower electronic state in our DFT code, 3 runs (144 atoms): 87 to 998 s each on 16 vCPUs (AMD EPYC, Intel Xeon).", "r²SCAN+rVV10 spin–orbit single point in our DFT code (144 atoms): 18 s on one H200.", "r²SCAN+rVV10 spin–orbit single point with a search for a lower electronic state in our DFT code (144 atoms): 383 s on 32 vCPUs (Intel Xeon).", "HSE06 search for a lower electronic state in our DFT code (144 atoms): 54 s on one H100.", "screened hybrid single point with a search for a lower electronic state in our DFT code (144 atoms): 182 s on one H100.", "HSE06 search for a lower electronic state in our DFT code (144 atoms): 58 s on one H200.", "screened hybrid single point with a search for a lower electronic state in our DFT code (144 atoms): 69 s on one H200.", "r²SCAN+rVV10 spin–orbit single point with a search for a lower electronic state in our DFT code (144 atoms): 18 s on one H200."]}